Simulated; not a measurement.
{"material": "monolayer MoS₂ on Ti(0001)", "family": "contacts to monolayer semiconductors", "design": {"channel": "MoS2", "contact": "Ti", "face": null}, "system": "monolayer MoS₂ on Ti(0001)", "channel": "MoS₂", "contact": "Ti", "contact_structure": "hcp", "contact_face": "(0001)", "method": "One unstrained sheet on a slab of the contact, relaxed in r²SCAN+rVV10 by our DFT code, with 0.1 eV of Gaussian smearing, from a structure that the learned potential PET-MAD had chosen and relaxed. The free sheet's HSE06 band edges, with spin–orbit shifts from r²SCAN in VASP, are placed by the electrostatic potential at the sheet's innermost atoms. The values are the cells' weighted mean.", "check_against_measurements": {"summary": "Against published spectra of 18 monolayers on clean conductors (such as those of Bruix et al.), hole barriers were 0.20 eV off (root mean square, and 0.64 at worst), and the change from one channel to another 0.13 eV off, while three monolayer transistors' electron barriers (Xing et al. and Liu et al.) were 0.16 to 0.63 eV under the calculated ones. The change from one contact to another is much less sure: in those spectra it was 0.23 eV off, no better than predicting no change (0.20), and in devices, mostly of thicker flakes that were calculated as one sheet, it was 0.34 eV off against 0.42, a gain that rests on one laboratory's series, with only 5 of 14 large calculated changes measured at half their size or more. One more measured contact gave no result, as its relaxation didn't settle. A later comparison, with one spectrum each of MoSSe, WSSe, PtTe₂, phosphorene, arsenene and PbI₂ (such as that of Sakano et al.), was worse: their hole barriers were 0.38 eV off (0.73 for phosphorene), and a change of channel 0.41 eV, against 0.73 for predicting none. Beyond those, only the dichalcogenides of Mo and W, PtSe₂, InSe and GaSe were compared. The other properties, the metallic compounds and most of the other contacts weren't.", "properties": {"electron barrier": {"bar": "missed, with an error of 0.23 eV in a change of contact in spectra, against 0.20 for predicting no change, though it met the bar in devices and, over all the spectra, for a change of channel", "least_change_taken_as_resolved": "0.45 eV"}, "hole barrier": {"bar": "missed, with an error of 0.23 eV in a change of contact in spectra, against 0.20 for predicting no change, though it met the bar in devices and, over all the spectra, for a change of channel", "least_change_taken_as_resolved": "0.45 eV"}}, "failed": {"a barrier's change between two contacts, against spectra": "an error in a change of 0.23 eV, against a bar of 0.40 and 0.20 for predicting no change, though it beat that against devices"}}, "limits": "This is an ideal, clean and static contact to an undoped sheet, unlike a metal that is evaporated straight onto one. The free sheet's edges are moved rigidly, which leaves out the contact's screening of the gap and the mixing of their states. Barriers read from transistors can be far lower. Only pure Fe, Co and Ni have spin, and no charge density wave is looked for. The sheet can shift one thin slab's work function by up to about 0.3 eV.", "caution": "Some of these results are doubtful; see the notes after them.", "definitions": "The electron barrier is the sheet's conduction edge less the Fermi level, and the hole barrier the Fermi level less its valence edge. The spacing is between the two facing planes of atoms. The work of separation parts the two without letting either relax.", "free_sheet": {"structure": "2H", "lattice_A": [3.172, 3.172], "ionisation_energy_eV": 6.305, "electron_affinity_eV": 4.228}, "values": {"electron_barrier_eV": 0.815, "hole_barrier_eV": 1.263, "work_function_of_slab_underside_eV": 4.656, "vacuum_level_change_on_adding_sheet_eV": 0.29, "rigid_work_of_separation_J_per_m2": 2.446, "spacing_between_outer_planes_A": 2.09}, "cells": [{"contact_thickness": "4 planes", "contact_strains": [-0.0057, -0.0057], "area_A2": 139.44, "weight": 0.5, "values": {"electron_barrier_eV": 0.817, "hole_barrier_eV": 1.261, "work_function_of_slab_underside_eV": 4.651, "vacuum_level_change_on_adding_sheet_eV": 0.295, "rigid_work_of_separation_J_per_m2": 2.429, "spacing_between_outer_planes_A": 2.089}, "largest_force_eV_per_A": 0.026, "structure_from_learned_potential": {"cell_A": [[12.689, 0.0, 0.0], [-6.345, 10.989, 0.0], [0.0, 0.0, 26.223]], "symbols": ["Mo", "S", "S", "Mo", "S", "S", "Mo", "S", "S", "Mo", "S", "S", "Mo", "S", "S", "Mo", "S", "S", "Mo", "S", "S", "Mo", "S", "S", "Mo", "S", "S", "Mo", "S", "S", "Mo", "S", "S", "Mo", "S", "S", "Mo", "S", "S", "Mo", "S", "S", "Mo", "S", "S", "Mo", "S", "S", "Ti", "Ti", "Ti", "Ti", "Ti", "Ti", "Ti", "Ti", "Ti", "Ti", "Ti", "Ti", "Ti", "Ti", "Ti", "Ti", "Ti", "Ti", "Ti", "Ti", "Ti", "Ti", "Ti", "Ti", "Ti", "Ti", "Ti", "Ti", "Ti", "Ti", "Ti", "Ti", "Ti", "Ti", "Ti", "Ti", "Ti", "Ti", "Ti", "Ti", "Ti", "Ti", "Ti", "Ti", "Ti", "Ti", "Ti", "Ti", "Ti", "Ti", "Ti", "Ti", "Ti", "Ti", "Ti", "Ti", "Ti", "Ti", "Ti", "Ti", "Ti", "Ti", "Ti", "Ti", "Ti", "Ti", "Ti", "Ti", "Ti", "Ti", "Ti", "Ti", "Ti", "Ti", "Ti", "Ti"], "positions_A": [[-0.617, 1.296, 17.656], [-0.533, 3.252, 19.094], [-0.525, 3.19, 16.134], [-2.218, 4.163, 17.591], [-2.156, 5.937, 19.153], [-2.154, 5.848, 15.795], [-3.751, 6.79, 17.597], [-3.746, 8.657, 19.162], [-3.756, 8.73, 16.03], [-5.348, 9.633, 17.672], [-5.288, 11.494, 19.174], [-5.345, 11.447, 16.016], [2.654, 1.433, 17.596], [2.621, 3.241, 19.149], [2.7, 3.294, 15.797], [1.148, 4.243, 17.576], [1.01, 5.973, 19.19], [1.012, 5.973, 15.768], [-0.559, 6.717, 17.578], [-0.57, 8.666, 19.098], [-0.628, 8.696, 16.131], [-2.212, 9.722, 17.657], [-2.199, 11.516, 19.218], [-2.261, 11.404, 15.877], [5.651, 1.376, 17.592], [5.814, 3.238, 19.113], [5.866, 3.247, 15.942], [4.187, 4.078, 17.59], [4.137, 5.988, 19.096], [4.195, 6.029, 16.132], [2.442, 6.945, 17.575], [2.569, 8.732, 19.137], [2.486, 8.775, 15.806], [1.046, 9.68, 17.59], [0.969, 11.494, 19.122], [0.938, 11.535, 15.924], [8.99, 1.291, 17.592], [8.943, 3.172, 19.119], [8.926, 3.126, 15.925], [7.423, 4.239, 17.595], [7.41, 5.969, 19.223], [7.35, 6.072, 15.886], [5.869, 6.901, 17.66], [5.722, 8.743, 19.182], [5.795, 8.713, 16.009], [4.136, 9.661, 17.593], [4.153, 11.409, 19.21], [4.28, 11.412, 15.881], [-3.612, 9.791, 13.868], [-3.49, 6.983, 14.156], [-0.953, 8.668, 13.786], [1.396, 10.322, 13.926], [-0.649, 5.884, 13.885], [1.768, 7.459, 13.889], [4.132, 9.376, 14.164], [-0.349, 2.921, 13.787], [1.915, 4.576, 13.886], [4.327, 6.324, 13.786], [6.627, 8.08, 13.845], [0.016, 0.063, 13.856], [2.393, 1.571, 14.161], [4.586, 3.465, 13.932], [6.936, 5.13, 13.794], [5.138, 0.544, 13.8], [7.35, 2.321, 14.044], [9.737, 4.139, 13.924], [9.987, 1.276, 13.806], [-2.004, 10.025, 11.602], [-1.67, 7.133, 11.602], [0.668, 8.868, 11.602], [3.005, 10.604, 11.602], [1.002, 5.977, 11.602], [3.339, 7.712, 11.602], [5.677, 9.447, 11.602], [1.336, 3.085, 11.602], [3.673, 4.82, 11.602], [6.011, 6.555, 11.602], [-4.341, 8.29, 11.602], [1.67, 0.193, 11.602], [4.007, 1.928, 11.602], [6.345, 3.663, 11.602], [8.682, 5.398, 11.602], [6.678, 0.771, 11.602], [9.016, 2.506, 11.602], [-1.336, 4.241, 11.602], [11.687, 1.35, 11.602], [-3.673, 9.832, 9.19], [-3.339, 6.94, 9.19], [-1.002, 8.676, 9.19], [1.336, 10.411, 9.19], [-0.668, 5.784, 9.19], [1.67, 7.519, 9.19], [4.007, 9.254, 9.19], [-0.334, 2.892, 9.19], [2.004, 4.627, 9.19], [4.341, 6.362, 9.19], [6.678, 8.097, 9.19], [0.0, 0.0, 9.19], [2.338, 1.735, 9.19], [4.675, 3.47, 9.19], [7.012, 5.205, 9.19], [5.009, 0.578, 9.19], [7.346, 2.314, 9.19], [9.684, 4.049, 9.19], [10.018, 1.157, 9.19], [-2.004, 10.025, 7.0], [-1.67, 7.133, 7.0], [0.668, 8.868, 7.0], [3.005, 10.604, 7.0], [1.002, 5.977, 7.0], [3.339, 7.712, 7.0], [5.677, 9.447, 7.0], [1.336, 3.085, 7.0], [3.673, 4.82, 7.0], [6.011, 6.555, 7.0], [-4.341, 8.29, 7.0], [1.67, 0.193, 7.0], [4.007, 1.928, 7.0], [6.345, 3.663, 7.0], [8.682, 5.398, 7.0], [6.678, 0.771, 7.0], [9.016, 2.506, 7.0], [-1.336, 4.241, 7.0], [11.687, 1.35, 7.0]]}, "structure_after_dft": {"cell_A": [[12.689, 0.0, 0.0], [-6.345, 10.989, 0.0], [0.0, 0.0, 26.223]], "symbols": ["Mo", "S", "S", "Mo", "S", "S", "Mo", "S", "S", "Mo", "S", "S", "Mo", "S", "S", "Mo", "S", "S", "Mo", "S", "S", "Mo", "S", "S", "Mo", "S", "S", "Mo", "S", "S", "Mo", "S", "S", "Mo", "S", "S", "Mo", "S", "S", "Mo", "S", "S", "Mo", "S", "S", "Mo", "S", "S", "Ti", "Ti", "Ti", "Ti", "Ti", "Ti", "Ti", "Ti", "Ti", "Ti", "Ti", "Ti", "Ti", "Ti", "Ti", "Ti", "Ti", "Ti", "Ti", "Ti", "Ti", "Ti", "Ti", "Ti", "Ti", "Ti", "Ti", "Ti", "Ti", "Ti", "Ti", "Ti", "Ti", "Ti", "Ti", "Ti", "Ti", "Ti", "Ti", "Ti", "Ti", "Ti", "Ti", "Ti", "Ti", "Ti", "Ti", "Ti", "Ti", "Ti", "Ti", "Ti", "Ti", "Ti", "Ti", "Ti", "Ti", "Ti", "Ti", "Ti", "Ti", "Ti", "Ti", "Ti", "Ti", "Ti", "Ti", "Ti", "Ti", "Ti", "Ti", "Ti", "Ti", "Ti", "Ti", "Ti"], "positions_A": [[-0.565, 1.408, 17.688], [-0.558, 3.238, 19.229], [-0.563, 3.178, 16.08], [-2.142, 4.072, 17.634], [-2.177, 5.951, 19.123], [-2.093, 5.854, 15.833], [-3.725, 6.878, 17.556], [-3.76, 8.66, 19.175], [-3.75, 8.774, 15.986], [-5.336, 9.634, 17.676], [-5.28, 11.487, 19.174], [-5.382, 11.439, 15.987], [2.588, 1.422, 17.557], [2.618, 3.225, 19.124], [2.66, 3.348, 15.83], [0.994, 4.117, 17.634], [1.007, 5.972, 19.142], [1.007, 5.973, 15.848], [-0.592, 6.912, 17.633], [-0.576, 8.696, 19.228], [-0.626, 8.73, 16.08], [-2.158, 9.619, 17.688], [-2.207, 11.508, 19.16], [-2.192, 11.431, 15.969], [5.73, 1.413, 17.635], [5.792, 3.244, 19.172], [5.825, 3.242, 15.979], [4.228, 4.191, 17.633], [4.158, 5.98, 19.227], [4.213, 6.008, 16.082], [2.62, 6.887, 17.634], [2.582, 8.74, 19.124], [2.454, 8.713, 15.833], [0.939, 9.65, 17.634], [0.978, 11.479, 19.171], [0.964, 11.506, 15.981], [8.94, 1.351, 17.635], [8.944, 3.191, 19.172], [8.928, 3.166, 15.979], [7.39, 4.161, 17.636], [7.409, 5.988, 19.161], [7.334, 6.011, 15.969], [5.75, 6.889, 17.688], [5.719, 8.756, 19.174], [5.813, 8.69, 15.987], [4.157, 9.613, 17.555], [4.167, 11.408, 19.158], [4.227, 11.46, 15.966], [-3.633, 9.757, 13.778], [-3.549, 6.956, 14.271], [-1.009, 8.67, 13.701], [1.35, 10.356, 13.869], [-0.652, 5.885, 13.854], [1.752, 7.455, 13.853], [4.132, 9.425, 14.271], [-0.326, 2.889, 13.699], [1.908, 4.587, 13.855], [4.341, 6.37, 13.702], [6.596, 8.098, 13.777], [0.04, 0.074, 13.781], [2.43, 1.539, 14.269], [4.623, 3.486, 13.872], [7.001, 5.192, 13.769], [5.029, 0.573, 13.77], [7.345, 2.314, 13.858], [9.722, 4.086, 13.868], [10.01, 1.176, 13.773], [-2.004, 10.025, 11.592], [-1.67, 7.133, 11.592], [0.668, 8.868, 11.592], [3.005, 10.604, 11.592], [1.002, 5.977, 11.592], [3.339, 7.712, 11.592], [5.677, 9.447, 11.592], [1.336, 3.085, 11.592], [3.673, 4.82, 11.592], [6.011, 6.555, 11.592], [-4.341, 8.29, 11.592], [1.67, 0.193, 11.592], [4.007, 1.928, 11.592], [6.345, 3.663, 11.592], [8.682, 5.398, 11.592], [6.678, 0.771, 11.592], [9.016, 2.506, 11.592], [-1.336, 4.241, 11.592], [11.687, 1.35, 11.592], [-3.673, 9.832, 9.177], [-3.339, 6.94, 9.177], [-1.002, 8.676, 9.177], [1.336, 10.411, 9.177], [-0.668, 5.784, 9.177], [1.67, 7.519, 9.177], [4.007, 9.254, 9.177], [-0.334, 2.892, 9.177], [2.004, 4.627, 9.177], [4.341, 6.362, 9.177], [6.678, 8.097, 9.177], [0.0, 0.0, 9.177], [2.338, 1.735, 9.177], [4.675, 3.47, 9.177], [7.012, 5.205, 9.177], [5.009, 0.578, 9.177], [7.346, 2.314, 9.177], [9.684, 4.049, 9.177], [10.018, 1.157, 9.177], [-2.004, 10.025, 7.013], [-1.67, 7.133, 7.013], [0.668, 8.868, 7.013], [3.005, 10.604, 7.013], [1.002, 5.977, 7.013], [3.339, 7.712, 7.013], [5.677, 9.447, 7.013], [1.336, 3.085, 7.013], [3.673, 4.82, 7.013], [6.011, 6.555, 7.013], [-4.341, 8.29, 7.013], [1.67, 0.193, 7.013], [4.007, 1.928, 7.013], [6.345, 3.663, 7.013], [8.682, 5.398, 7.013], [6.678, 0.771, 7.013], [9.016, 2.506, 7.013], [-1.336, 4.241, 7.013], [11.687, 1.35, 7.013]]}}, {"contact_thickness": "5 planes", "contact_strains": [-0.0057, -0.0057], "area_A2": 139.44, "weight": 0.5, "values": {"electron_barrier_eV": 0.813, "hole_barrier_eV": 1.265, "work_function_of_slab_underside_eV": 4.66, "vacuum_level_change_on_adding_sheet_eV": 0.285, "rigid_work_of_separation_J_per_m2": 2.464, "spacing_between_outer_planes_A": 2.091}, "largest_force_eV_per_A": 0.012, "structure_from_learned_potential": {"cell_A": [[12.689, 0.0, 0.0], [-6.345, 10.989, 0.0], [0.0, 0.0, 28.565]], "symbols": ["Mo", "S", "S", "Mo", "S", "S", "Mo", "S", "S", "Mo", "S", "S", "Mo", "S", "S", "Mo", "S", "S", "Mo", "S", "S", "Mo", "S", "S", "Mo", "S", "S", "Mo", "S", "S", "Mo", "S", "S", "Mo", "S", "S", "Mo", "S", "S", "Mo", "S", "S", "Mo", "S", "S", "Mo", "S", "S", "Ti", "Ti", "Ti", "Ti", "Ti", "Ti", "Ti", "Ti", "Ti", "Ti", "Ti", "Ti", "Ti", "Ti", "Ti", "Ti", "Ti", "Ti", "Ti", "Ti", "Ti", "Ti", "Ti", "Ti", "Ti", "Ti", "Ti", "Ti", "Ti", "Ti", "Ti", "Ti", "Ti", "Ti", "Ti", "Ti", "Ti", "Ti", "Ti", "Ti", "Ti", "Ti", "Ti", "Ti", "Ti", "Ti", "Ti", "Ti", "Ti", "Ti", "Ti", "Ti", "Ti", "Ti", "Ti", "Ti", "Ti", "Ti", "Ti", "Ti", "Ti", "Ti", "Ti", "Ti", "Ti", "Ti", "Ti", "Ti", "Ti", "Ti", "Ti", "Ti", "Ti", "Ti", "Ti", "Ti", "Ti", "Ti", "Ti", "Ti", "Ti", "Ti", "Ti", "Ti", "Ti", "Ti", "Ti", "Ti", "Ti", "Ti", "Ti", "Ti", "Ti", "Ti", "Ti"], "positions_A": [[4.45, 7.303, 19.929], [4.441, 9.248, 21.451], [4.382, 9.278, 18.475], [2.8, 10.294, 20.008], [2.809, 12.1, 21.558], [2.753, 11.989, 18.239], [1.298, 12.997, 19.943], [1.284, 14.81, 21.495], [1.364, 14.864, 18.155], [-0.193, 15.812, 19.928], [-0.326, 17.543, 21.54], [-0.323, 17.543, 18.12], [7.457, 7.521, 19.929], [7.578, 9.313, 21.485], [7.496, 9.354, 18.161], [6.051, 10.264, 19.942], [5.978, 12.072, 21.48], [5.947, 12.117, 18.271], [4.329, 12.95, 19.946], [4.477, 14.813, 21.466], [4.525, 14.819, 18.294], [2.854, 15.66, 19.943], [2.8, 17.561, 21.455], [2.86, 17.602, 18.474], [10.867, 7.482, 20.012], [10.733, 9.326, 21.533], [10.808, 9.295, 18.362], [9.147, 10.239, 19.942], [9.16, 11.993, 21.554], [9.281, 11.999, 18.24], [7.64, 12.868, 19.945], [7.606, 14.747, 21.472], [7.585, 14.699, 18.277], [6.085, 15.805, 19.946], [6.077, 17.543, 21.565], [6.011, 17.645, 18.238], [13.952, 7.384, 19.943], [13.953, 9.24, 21.516], [13.943, 9.32, 18.376], [12.354, 10.22, 20.025], [12.406, 12.076, 21.532], [12.345, 12.025, 18.36], [10.744, 12.872, 20.007], [10.82, 14.824, 21.447], [10.827, 14.76, 18.479], [9.137, 15.731, 19.941], [9.196, 17.509, 21.499], [9.2, 17.42, 18.147], [-3.545, 9.962, 16.529], [-3.356, 6.901, 16.131], [-1.059, 8.658, 16.197], [1.393, 10.369, 16.212], [-0.747, 5.71, 16.146], [1.512, 7.563, 16.518], [4.056, 9.246, 16.132], [-0.328, 2.898, 16.395], [2.059, 4.72, 16.277], [4.359, 6.465, 16.237], [6.78, 8.039, 16.242], [0.06, -0.092, 16.278], [2.311, 1.852, 16.155], [4.661, 3.5, 16.133], [6.923, 5.152, 16.24], [5.028, 0.643, 16.199], [7.407, 2.146, 16.526], [9.594, 4.04, 16.284], [10.143, 1.12, 16.154], [-2.004, 10.025, 13.94], [-1.67, 7.133, 13.94], [0.668, 8.868, 13.94], [3.005, 10.604, 13.94], [1.002, 5.977, 13.94], [3.339, 7.712, 13.94], [5.677, 9.447, 13.94], [1.336, 3.085, 13.94], [3.673, 4.82, 13.94], [6.011, 6.555, 13.94], [-4.341, 8.29, 13.94], [1.67, 0.193, 13.94], [4.007, 1.928, 13.94], [6.345, 3.663, 13.94], [8.682, 5.398, 13.94], [6.678, 0.771, 13.94], [9.016, 2.506, 13.94], [-1.336, 4.241, 13.94], [11.687, 1.35, 13.94], [-3.673, 9.832, 11.594], [-3.339, 6.94, 11.594], [-1.002, 8.676, 11.594], [1.336, 10.411, 11.594], [-0.668, 5.784, 11.594], [1.67, 7.519, 11.594], [4.007, 9.254, 11.594], [-0.334, 2.892, 11.594], [2.004, 4.627, 11.594], [4.341, 6.362, 11.594], [6.678, 8.097, 11.594], [0.0, 0.0, 11.594], [2.338, 1.735, 11.594], [4.675, 3.47, 11.594], [7.012, 5.205, 11.594], [5.009, 0.578, 11.594], [7.346, 2.314, 11.594], [9.684, 4.049, 11.594], [10.018, 1.157, 11.594], [-2.004, 10.025, 9.187], [-1.67, 7.133, 9.187], [0.668, 8.868, 9.187], [3.005, 10.604, 9.187], [1.002, 5.977, 9.187], [3.339, 7.712, 9.187], [5.677, 9.447, 9.187], [1.336, 3.085, 9.187], [3.673, 4.82, 9.187], [6.011, 6.555, 9.187], [-4.341, 8.29, 9.187], [1.67, 0.193, 9.187], [4.007, 1.928, 9.187], [6.345, 3.663, 9.187], [8.682, 5.398, 9.187], [6.678, 0.771, 9.187], [9.016, 2.506, 9.187], [-1.336, 4.241, 9.187], [11.687, 1.35, 9.187], [-3.673, 9.832, 7.0], [-3.339, 6.94, 7.0], [-1.002, 8.676, 7.0], [1.336, 10.411, 7.0], [-0.668, 5.784, 7.0], [1.67, 7.519, 7.0], [4.007, 9.254, 7.0], [-0.334, 2.892, 7.0], [2.004, 4.627, 7.0], [4.341, 6.362, 7.0], [6.678, 8.097, 7.0], [0.0, 0.0, 7.0], [2.338, 1.735, 7.0], [4.675, 3.47, 7.0], [7.012, 5.205, 7.0], [5.009, 0.578, 7.0], [7.346, 2.314, 7.0], [9.684, 4.049, 7.0], [10.018, 1.157, 7.0]]}, "structure_after_dft": {"cell_A": [[12.689, 0.0, 0.0], [-6.345, 10.989, 0.0], [0.0, 0.0, 28.565]], "symbols": ["Mo", "S", "S", "Mo", "S", "S", "Mo", "S", "S", "Mo", "S", "S", "Mo", "S", "S", "Mo", "S", "S", "Mo", "S", "S", "Mo", "S", "S", "Mo", "S", "S", "Mo", "S", "S", "Mo", "S", "S", "Mo", "S", "S", "Mo", "S", "S", "Mo", "S", "S", "Mo", "S", "S", "Mo", "S", "S", "Ti", "Ti", "Ti", "Ti", "Ti", "Ti", "Ti", "Ti", "Ti", "Ti", "Ti", "Ti", "Ti", "Ti", "Ti", "Ti", "Ti", "Ti", "Ti", "Ti", "Ti", "Ti", "Ti", "Ti", "Ti", "Ti", "Ti", "Ti", "Ti", "Ti", "Ti", "Ti", "Ti", "Ti", "Ti", "Ti", "Ti", "Ti", "Ti", "Ti", "Ti", "Ti", "Ti", "Ti", "Ti", "Ti", "Ti", "Ti", "Ti", "Ti", "Ti", "Ti", "Ti", "Ti", "Ti", "Ti", "Ti", "Ti", "Ti", "Ti", "Ti", "Ti", "Ti", "Ti", "Ti", "Ti", "Ti", "Ti", "Ti", "Ti", "Ti", "Ti", "Ti", "Ti", "Ti", "Ti", "Ti", "Ti", "Ti", "Ti", "Ti", "Ti", "Ti", "Ti", "Ti", "Ti", "Ti", "Ti", "Ti", "Ti", "Ti", "Ti", "Ti", "Ti", "Ti"], "positions_A": [[4.421, 7.501, 19.984], [4.428, 9.285, 21.575], [4.384, 9.312, 18.423], [2.849, 10.202, 20.026], [2.798, 12.091, 21.498], [2.817, 12.018, 18.306], [1.248, 12.996, 19.895], [1.279, 14.796, 21.468], [1.311, 14.919, 18.187], [-0.353, 15.688, 19.983], [-0.33, 17.542, 21.492], [-0.33, 17.543, 18.193], [7.634, 7.46, 19.984], [7.59, 9.32, 21.469], [7.467, 9.284, 18.188], [5.946, 10.232, 19.98], [5.986, 12.061, 21.516], [5.973, 12.087, 18.325], [4.395, 12.986, 19.978], [4.455, 14.816, 21.516], [4.484, 14.813, 18.324], [2.891, 15.765, 19.98], [2.829, 17.551, 21.576], [2.875, 17.576, 18.422], [10.756, 7.472, 20.026], [10.729, 9.339, 21.512], [10.818, 9.27, 18.324], [9.164, 10.191, 19.894], [9.174, 11.987, 21.496], [9.229, 12.039, 18.303], [7.601, 12.924, 19.977], [7.606, 14.763, 21.516], [7.591, 14.74, 18.324], [6.052, 15.729, 19.978], [6.076, 17.562, 21.496], [6.002, 17.581, 18.305], [13.98, 7.464, 19.893], [13.936, 9.244, 21.513], [13.95, 9.356, 18.322], [12.36, 10.216, 20.012], [12.416, 12.067, 21.512], [12.312, 12.025, 18.323], [10.785, 12.978, 20.026], [10.789, 14.803, 21.576], [10.786, 14.751, 18.422], [9.211, 15.643, 19.98], [9.177, 17.524, 21.469], [9.267, 17.435, 18.188], [-3.557, 9.984, 16.593], [-3.335, 6.95, 16.048], [-1.076, 8.667, 16.126], [1.379, 10.347, 16.125], [-0.679, 5.778, 16.112], [1.482, 7.54, 16.594], [3.997, 9.252, 16.05], [-0.335, 2.892, 16.201], [2.041, 4.661, 16.21], [4.354, 6.462, 16.197], [6.76, 8.037, 16.196], [0.01, -0.049, 16.212], [2.337, 1.751, 16.113], [4.682, 3.464, 16.048], [6.92, 5.166, 16.198], [5.039, 0.65, 16.128], [7.423, 2.138, 16.591], [9.638, 4.065, 16.212], [10.03, 1.148, 16.111], [-2.004, 10.025, 13.915], [-1.67, 7.133, 13.915], [0.668, 8.868, 13.915], [3.005, 10.604, 13.915], [1.002, 5.977, 13.915], [3.339, 7.712, 13.915], [5.677, 9.447, 13.915], [1.336, 3.085, 13.915], [3.673, 4.82, 13.915], [6.011, 6.555, 13.915], [-4.341, 8.29, 13.915], [1.67, 0.193, 13.915], [4.007, 1.928, 13.915], [6.345, 3.663, 13.915], [8.682, 5.398, 13.915], [6.678, 0.771, 13.915], [9.016, 2.506, 13.915], [-1.336, 4.241, 13.915], [11.687, 1.35, 13.915], [-3.673, 9.832, 11.597], [-3.339, 6.94, 11.597], [-1.002, 8.676, 11.597], [1.336, 10.411, 11.597], [-0.668, 5.784, 11.597], [1.67, 7.519, 11.597], [4.007, 9.254, 11.597], [-0.334, 2.892, 11.597], [2.004, 4.627, 11.597], [4.341, 6.362, 11.597], [6.678, 8.097, 11.597], [0.0, 0.0, 11.597], [2.338, 1.735, 11.597], [4.675, 3.47, 11.597], [7.012, 5.205, 11.597], [5.009, 0.578, 11.597], [7.346, 2.314, 11.597], [9.684, 4.049, 11.597], [10.018, 1.157, 11.597], [-2.004, 10.025, 9.206], [-1.67, 7.133, 9.206], [0.668, 8.868, 9.206], [3.005, 10.604, 9.206], [1.002, 5.977, 9.206], [3.339, 7.712, 9.206], [5.677, 9.447, 9.206], [1.336, 3.085, 9.206], [3.673, 4.82, 9.206], [6.011, 6.555, 9.206], [-4.341, 8.29, 9.206], [1.67, 0.193, 9.206], [4.007, 1.928, 9.206], [6.345, 3.663, 9.206], [8.682, 5.398, 9.206], [6.678, 0.771, 9.206], [9.016, 2.506, 9.206], [-1.336, 4.241, 9.206], [11.687, 1.35, 9.206], [-3.673, 9.832, 7.041], [-3.339, 6.94, 7.041], [-1.002, 8.676, 7.041], [1.336, 10.411, 7.041], [-0.668, 5.784, 7.041], [1.67, 7.519, 7.041], [4.007, 9.254, 7.041], [-0.334, 2.892, 7.041], [2.004, 4.627, 7.041], [4.341, 6.362, 7.041], [6.678, 8.097, 7.041], [0.0, 0.0, 7.041], [2.338, 1.735, 7.041], [4.675, 3.47, 7.041], [7.012, 5.205, 7.041], [5.009, 0.578, 7.041], [7.346, 2.314, 7.041], [9.684, 4.049, 7.041], [10.018, 1.157, 7.041]]}}], "notes_on_the_results": {"notes": ["in the first cell, the contact's top atoms have rearranged, by up to 0.45 Å over the learned potential's relaxation and DFT's, while the slab's underside was held flat, so the barriers and the step in the vacuum level include any change that this makes in the contact", "in the second cell, the contact's top atoms have rearranged, by up to 0.42 Å over the learned potential's relaxation and DFT's, while the slab's underside was held flat, so the barriers and the step in the vacuum level include any change that this makes in the contact", "the sheet is bound by over 2 J/m², so mixed states probably fill its gap, and the barriers only say where the free sheet's edges would lie"]}, "run_times": ["starting structure from the learned potential PET-MAD, 2 runs (124 to 143 atoms): 78 to 105 s each on 16 vCPUs (AMD EPYC, Intel Xeon).", "r²SCAN+rVV10 relaxation in our DFT code, 2 runs (124 to 143 atoms): 2,344 to 3,063 s each on 60 vCPUs (AMD EPYC).", "r²SCAN+rVV10 single point in our DFT code, 2 runs (124 to 143 atoms): 345 to 365 s each on 60 vCPUs (AMD EPYC).", "r²SCAN+rVV10 single points on the whole and its two parts in our DFT code, 2 runs (124 to 143 atoms): 326 to 418 s each on 60 vCPUs (AMD EPYC)."]}